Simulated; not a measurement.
{"formula": "CdPdO3", "space_group": "R-3", "property": "spin–orbit splittings at the band edges", "method": {"name": "r²SCAN with spin–orbit coupling", "program": "dft", "known_error": "In our tests on 11 semiconductors with no atom heavier than tellurium, r²SCAN's split-off energies were typically 5% under the measured ones (in Carrier and Wei, arXiv:cond-mat/0403409), while its gaps are usually too narrow, and its spin splittings have had only one test against measurement (Sakano et al., arXiv:1205.3005)."}, "notes": ["The bands, and so the gap, were made self-consistent with spin–orbit coupling, with no atom moved.", "The crystal has an inversion, which with time reversal keeps every level twofold, so no band's spins are split.", "Coordinates of k are in the reciprocal axes of the conventional cell.", "The remaining notes are on the crystal's structure and ground state.", "The gap of an oxide of Zn, Cd, In or tetravalent Sn in r²SCAN is often half the real one."], "structure": {"cell": {"a": 5.322, "c": 14.907}, "sites": [["Cd", "6c", 0, 0, 0.1344], ["Pd", "6c", 0, 0, 0.339], ["O", "18f", 0.0163, 0.3824, 0.9252]], "relaxed_in": "r²SCAN", "starting_structure": "a calculated one from the Open Quantum Materials Database"}, "values": {"r²SCAN_gap_without_the_coupling_eV": 1.28, "r²SCAN_gap_with_the_coupling_eV": 1.29, "valence_top_at": "near k = (0.38, 0.05, 0.89)", "conduction_bottom_at": "near k = (0.16, 0.41, 1.03)", "valence_spin_splitting_meV": 0, "valence_spin_splitting_coefficient_α_eV_Å": 0, "conduction_spin_splitting_meV": 0, "conduction_spin_splitting_coefficient_α_eV_Å": 0}, "ground_state": {"method": "r²SCAN", "program": "dft", "energy_above_hull_meV_per_atom": 42, "magnetic_order": "none"}, "notes_on_the_results": {"notes": ["Without the coupling, neither edge is a threefold level that lies clear of the other bands, so no split-off energy is given."]}, "run_times": {"this_property": ["r²SCAN+SOC single point with band energies (10 atoms, 98 k-points, with a search for the band edges over many further k-points): 9 s on 16 vCPUs (Intel Xeon)."]}}